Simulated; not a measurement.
{"formula": "ScHf3Zr6", "space_group": "C2/m", "property": "relaxed structure and formation energy", "method": {"name": "r²SCAN", "program": "dft", "known_error": "On alloys and other crystals with few anions or none in our tests, it missed measured formation enthalpies by 0.05 eV per atom and volumes by 1.5% on average. Its competing phases and elements may have used any of our builds. Put on one zero, their energies agreed within 0.13 meV per atom in nine of ten, but about one magnetic run in fifty ended in another state."}, "notes": ["A learned potential took the relaxation's first steps, and DFT finished it. No distortion of lower symmetry was looked for, except any that an order of spins or orbitals brings, so the crystal may be unstable against one.", "The values with spin–orbit coupling rest on a further run, with no atom moved. All the others leave it out.", "The hull is built from a list of measured and predicted phases of these elements, in the same method. Most of those were relaxed by a learned potential and then loosely by DFT, which in a few left the potential's cell as it was.", "In our tests the cohesive energies of 22 transition metals missed by 0.4 eV per atom on average, and a compound carries its elements' errors in proportion.", "The states at the Fermi level are averaged over about 0.1 eV.", "A label such as Hf1 counts that element's sites, in the structure's order.", "The formation energy is relative to hcp Sc (ferromagnetic in r²SCAN, unlike the real metal; the moments lower that metal by about 40 meV per Sc atom), hcp Hf and ω-Zr (lower in r²SCAN than its usual form).", "Our list of phases has no other structure of this formula, so none was compared."], "values": {"formation_energy_eV_per_atom": 0.045, "energy_above_hull_meV_per_atom": 72, "cohesive_energy_eV_per_atom": 5.68, "band_gap_eV": 0.0, "states_at_fermi_level_per_eV_per_atom": 0.91, "unenhanced_sommerfeld_coefficient_mJ_per_K2_per_mol_of_atoms": 2.15, "density_g_per_cm3": 8.12, "volume_Å3_per_atom": 23.06, "magnetic_order": "none", "formation_energy_with_spin_orbit_eV_per_atom": 0.044, "band_gap_with_spin_orbit_eV": 0.0, "states_at_fermi_level_with_spin_orbit_per_eV_per_atom": 0.91, "dimensions_of_bonding": 3, "is_polar": false, "nearest_neighbours_Å": {"Hf–Hf": 2.88, "Hf–Zr": 2.92, "Zr–Zr": 2.93, "Sc–Zr": 3.04}, "neighbours": {"Sc": "7 Zr at 3.04 to 3.37 Å, 2 Sc at 3.15 Å and 4 Hf (2 at 3.19 and 2 at 3.36 Å)", "Hf1": "8 Zr at 2.98 to 3.29 Å, 2 Hf at 3.15 Å and 2 Sc at 3.36 Å [anticuboctahedron]", "Hf2": "10 Zr at 2.92 to 3.42 Å and 2 Hf at 3.15 Å [anticuboctahedron]", "Hf3": "3 Hf (1 at 2.88 and 2 at 3.15 Å), 6 Zr at 2.92 to 3.22 Å and 2 Sc at 3.19 Å", "Zr1": "7 Zr at 3.00 to 3.30 Å and 6 Hf (2 at 3.21, 2 at 3.22 and 2 at 3.30 Å)", "Zr2": "6 Zr at 2.93 to 3.22 Å, 1 Sc at 3.04 Å and 4 Hf (2 at 3.16 and 2 at 3.25 Å)", "Zr3": "5 Hf (1 at 3.06, 2 at 3.29 and 2 at 3.42 Å) and 8 Zr at 3.15 to 3.40 Å", "Zr4": "7 Zr at 2.93 to 3.40 Å and 5 Hf (1 at 3.05, 2 at 3.25 and 2 at 3.27 Å) [cuboctahedron]", "Zr5": "3 Hf (1 at 2.92 and 2 at 2.98 Å), 6 Zr (2 at 3.15, 2 at 3.22 and 2 at 3.25 Å) and 2 Sc at 3.26 Å", "Zr6": "1 Hf at 2.92 Å, 7 Zr at 3.01 to 3.30 Å and 4 Sc (2 at 3.33 and 2 at 3.37 Å) [anticuboctahedron]"}, "lowest_mixture_of_other_formulas": [{"formula": "HfZr2", "space_group": "P6/mmm", "share_of_atoms": 0.9, "formation_energy_eV_per_atom": -0.03, "structure_is_from": "OQMD"}, {"formula": "Sc", "share_of_atoms": 0.1}], "energy_above_that_mixture_meV_per_atom": 72}, "structure": {"cell": {"a": 30.912, "b": 3.146, "c": 10.025, "beta": 108.86}, "sites": [["Sc", "4i", 0.073, 0, 0.2099], ["Hf", "4i", 0.3259, 0, 0.7091], ["Hf", "4i", 0.3289, 0, 0.1932], ["Hf", "4i", 0.4766, 0, 0.6029], ["Zr", "4i", 0.0722, 0, 0.6872], ["Zr", "4i", 0.1245, 0, 0.9973], ["Zr", "4i", 0.2213, 0, 0.5913], ["Zr", "4i", 0.2248, 0, 0.0991], ["Zr", "4i", 0.3748, 0, 0.4975], ["Zr", "4i", 0.4714, 0, 0.0963]], "relaxed_in": "r²SCAN", "before_relaxation": {"source": "a calculated one from the Alexandria database", "space_group": "C2/m", "cell": {"a": 30.91, "b": 3.144, "c": 10.024, "beta": 108.9}, "sites": [["Sc", "4i", 0.0728, 0, 0.2099], ["Hf", "4i", 0.3258, 0, 0.7095], ["Hf", "4i", 0.3288, 0, 0.1933], ["Hf", "4i", 0.4766, 0, 0.6036], ["Zr", "4i", 0.0723, 0, 0.6863], ["Zr", "4i", 0.1243, 0, 0.9977], ["Zr", "4i", 0.2212, 0, 0.5897], ["Zr", "4i", 0.2253, 0, 0.0982], ["Zr", "4i", 0.375, 0, 0.4984], ["Zr", "4i", 0.471, 0, 0.0949]]}}, "notes_on_the_results": {"notes": ["No lower state came from starting with parallel or opposed spins."]}, "run_times": {"relaxation_and_ground_state": ["The learned potential PET-MAD, first guess at the structure, which DFT may not use (20 atoms): 13 s on 4 vCPUs (Intel Xeon).", "r²SCAN single point, 22 runs: from 7 s (20 atoms, 80 k-points, light settings) to 1.7 min (40 atoms, 40 k-points, spin-polarised, light settings) on 16 vCPUs, summing to 16 min.", "r²SCAN relaxation (20 atoms, 96 k-points, 8 steps): 1.8 min on 16 vCPUs (Intel Xeon).", "r²SCAN single point with band energies (20 atoms, 160 k-points, bands at 230 k-points): 1.9 min on 16 vCPUs (Intel Xeon).", "r²SCAN single point with density of states (20 atoms, 45 k-points, 360-point k-mesh for the density of states): 69 s on 16 vCPUs (Intel Xeon).", "r²SCAN+SOC single point with density of states (20 atoms, 45 k-points, 360-point k-mesh for the density of states): 1.9 min on 16 vCPUs (Intel Xeon).", "Together these used 6.2 vCPU-hours."]}}